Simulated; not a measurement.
{"formula": "Ba8Ga2Ge", "space_group": "C2/m", "property": "magnetic moments under pressure", "method": {"name": "r²SCAN, from cells of slightly less and more volume with the shape and atoms relaxed, at 0 K", "program": "dft", "known_error": "In our tests of r²SCAN on three strongly magnetic metals, the net moment's fall with pressure was within 12% of the measured one in two of them, but three times too small in YFe₂, and in 29 crystals whose d ln m/d ln V was 1 or more, another meta-GGA found no magnetic order in half, and typically differed by a factor of two in the rest."}, "caution": "The crystal's structure or ground state is in some doubt; see the notes after the results.", "structure": {"cell": {"a": 20.903, "b": 5.827, "c": 8.132, "beta": 106.47}, "sites": [["Ba", "4i", 0.0946, 0, 0.4271], ["Ba", "4i", 0.1643, 0, 0.9572], ["Ba", "4i", 0.2912, 0, 0.6836], ["Ba", "4i", 0.4663, 0, 0.1963], ["Ga", "4i", 0.3134, 0, 0.2925], ["Ge", "2a", 0, 0, 0]], "relaxed_in": "r²SCAN", "starting_structure": "a calculated one from the Alexandria database"}, "values": {"log_moment_slope_with_log_volume": 3.13, "hydrostatic_bulk_modulus_GPa": 12.6}, "ground_state": {"method": "r²SCAN", "program": "dft", "energy_above_hull_meV_per_atom": 38, "magnetic_order": "ferromagnetic", "kind_of_order_is_decided_in_this_method": false}, "notes_on_the_results": {"notes": ["With 2% less and more volume (steps of 0.02 in ln V), and the shape and atoms relaxed, in the same magnetic order, the pressure changes by +0.26 and −0.24 GPa, which is a bulk modulus of 12.6 GPa. Each 1% of volume changes a by 0.47%, b by 0.19% and c by 0.14%, and the angles too.", "The integral of the spin density's size, which is 0.29 μB per atom, changes by −6.51% when squeezed and by +6.02% when stretched, so d ln m/d ln V is 3.13. The net moment changes by −0.030 and +0.022 μB per formula unit.", "The remaining notes are on the crystal's structure and ground state.", "The magnetic order is undecided, since a rougher run with opposed spins, which are slight within the atomic spheres, ended near or below parallel spins and wasn't followed up. DFT often gives a metal weak moments that the real one lacks, so this one's may not be real."]}, "run_times": {"this_property": ["r²SCAN relaxation in a fixed cell, 9 runs (11 atoms, 200 k-points, spin-polarised): from 49 s (2 steps) to 89 s (3 steps) on 16 vCPUs, summing to 10 min."]}}